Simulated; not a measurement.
{"formula": "Cs3TlMn2Br9", "space_group": "P-3m1", "property": "relaxed structure and formation energy", "method": {"name": "r²SCAN+U+rVV10 (U = 1.7 eV on Mn)", "program": "our DFT code", "known_error": "On oxides and halides with a U in our tests, it missed measured formation enthalpies by 0.03 eV per atom and volumes by 2% on average. Its competing phases and elements may have used any of our builds. Put on one zero, their energies agreed within 0.13 meV per atom in nine of ten, but about one magnetic run in fifty ended in another state."}, "notes": ["A learned potential took the relaxation's first steps, and DFT finished it. No distortion of lower symmetry was looked for, except any that an order of spins or orbitals brings, so the crystal may be unstable against one.", "The values with spin–orbit coupling rest on a further run, with no atom moved and the spins started along c. All the others leave it out. In our tests on six compounds, our DFT code and VASP differed by 0.01 eV per atom on average in the coupling's effect on the formation energy.", "The hull is built from a list of measured and predicted phases of these elements, in the same method. Most of those were relaxed by a learned potential and then loosely by DFT, which in a few left the potential's cell as it was.", "The energies of the metals with a U, and of O₂, F₂ and Cl₂, each have a shift that is fitted to measured formation enthalpies.", "The states at the Fermi level are averaged over about 0.1 eV.", "A label such as Cs1 counts that element's sites, in the structure's order.", "The formation energy is relative to bcc Cs, hcp Tl, Mn's fitted energy and solid Br₂.", "Our list of phases has no other structure of this formula, so none was compared.", "r²SCAN+U+rVV10 can choose the wrong magnetic order, or give one to a crystal that really has none."], "caution": "Some of these results are doubtful; see the notes after them.", "values": {"formation_energy_eV_per_atom": -1.493, "energy_above_hull_meV_per_atom": 36, "band_gap_eV": 0.0, "states_at_fermi_level_per_eV_per_atom": 0.15, "unenhanced_sommerfeld_coefficient_mJ_per_K2_per_mol_of_atoms": 0.36, "density_g_per_cm3": 4.78, "volume_Å3_per_atom": 33.19, "magnetic_order": "antiferromagnetic", "kind_of_order_is_decided_in_this_method": true, "net_moment_μB_per_formula_unit": 0.0, "formation_energy_with_spin_orbit_eV_per_atom": -1.482, "band_gap_with_spin_orbit_eV": 0.0, "states_at_fermi_level_with_spin_orbit_per_eV_per_atom": 0.16, "dimensions_of_bonding": 3, "is_polar": false, "nearest_neighbours_Å": {"Mn–Br": 2.64, "Tl–Br": 2.92, "Cs–Br": 3.86}, "neighbours": {"Cs1": "12 Br (6 at 3.86 and 6 at 3.88 Å) [CsBr₁₂ cuboctahedron]", "Cs2": "12 Br (6 at 3.88, 3 at 3.89 and 3 at 3.93 Å) [CsBr₁₂ cuboctahedron]", "Tl": "6 Br at 2.92 Å [TlBr₆ octahedron]", "Mn": "6 Br (3 at 2.64 and 3 at 2.69 Å) [MnBr₆ octahedron]", "Br1": "2 Mn at 2.69 Å (180° apart) and 4 Cs (2 at 3.88 and 2 at 3.89 Å)", "Br2": "1 Mn at 2.64 Å, 1 Tl at 2.92 Å (Mn–Br–Tl 180°) and 4 Cs (1 at 3.86, 2 at 3.88 and 1 at 3.93 Å)"}, "lowest_mixture_of_other_formulas": [{"formula": "CsMnBr3", "space_group": "P6_3/mmc", "share_of_atoms": 0.667, "formation_energy_eV_per_atom": -1.643, "structure_is_from": "the Materials Project"}, {"formula": "Cs11Tl6Br29", "space_group": "C2", "share_of_atoms": 0.256, "formation_energy_eV_per_atom": -1.36, "structure_is_by_analogy": true}, {"formula": "TlBr", "space_group": "Pm-3m", "share_of_atoms": 0.067, "formation_energy_eV_per_atom": -0.954, "structure_is_from": "the Materials Project"}, {"formula": "CsBr", "space_group": "Pm-3m", "share_of_atoms": 0.011, "formation_energy_eV_per_atom": -2.06, "structure_is_from": "the Materials Project"}], "energy_above_that_mixture_meV_per_atom": 36}, "structure": {"cell": {"a": 7.76, "c": 9.546}, "sites": [["Cs", "1a", 0, 0, 0], ["Cs", "2d", "1/3", "2/3", 0.3338], ["Tl", "1b", 0, 0, 0.5], ["Mn", "2d", "1/3", "2/3", 0.8434], ["Br", "3e", 0.5, 0, 0], ["Br", "6i", 0.1752, 0.8248, 0.6802]], "relaxed_in": "r²SCAN+U+rVV10 (U = 1.7 eV on Mn)", "before_relaxation": {"source": "a calculated one from the Alexandria database", "space_group": "P-3m1", "cell": {"a": 7.865, "c": 9.883}, "sites": [["Cs", "1a", 0, 0, 0], ["Cs", "2d", "1/3", "2/3", 0.3254], ["Tl", "1b", 0, 0, 0.5], ["Mn", "2d", "1/3", "2/3", 0.8426], ["Br", "3e", 0.5, 0, 0], ["Br", "6i", 0.1784, 0.8216, 0.6946]]}}, "notes_on_the_results": {"notes": ["Through its 6 Br, Tl shares corners with 6 Mn. Through its 6 Br, Mn shares corners with 3 Tl and 3 Mn (Mn–Br–Mn 180°). That count leaves out Cs.", "Occupations of the d shells' natural orbitals, out of 1 for each spin, with U = 1.7 eV on Mn: Mn, majority 1.00 × 3, 0.98 × 2 and minority 0.11 × 2, 0.03 × 3.", "The electrons with a U may settle in several states, and this is the lowest that a search found in this cell.", "Its Fermi level lies about 1.0 eV below a gap of about 2.4 eV, with 2 holes between them for every 30 atoms.", "The crystal comes out as a metal with its U, which suits insulators: a U favours moments, and an order of charges or orbitals that would open a gap can be missed."]}, "run_times": {"relaxation_and_ground_state": ["The learned potential PET-OMat, first guess at the structure, which DFT may not use (15 atoms): 10 s on 4 vCPUs (AMD EPYC).", "Our DFT code, r²SCAN+U+rVV10 single point, 2 runs (15 atoms, 18 k-points, spin-polarised): 11 to 14 s each on 4 vCPUs.", "Our DFT code, r²SCAN+U+rVV10 single point, 17 runs (spin-polarised): from 5 s (30 atoms, 9 k-points, light settings) to 1.8 min (30 atoms, 144 k-points) on 16 vCPUs, summing to 6.0 min.", "Our DFT code, r²SCAN+U+rVV10 search for the lowest filling of the orbitals, 2 runs (spin-polarised, light settings): 18 s (30 atoms, 4 k-points) and 26 s (15 atoms, 9 k-points) on 4 vCPUs.", "Our DFT code, r²SCAN+U+rVV10 relaxation, 2 runs (spin-polarised): 20 s (15 atoms, 100 k-points, 8 steps) and 24 s (30 atoms, 50 k-points, 6 steps) on 16 vCPUs (AMD EPYC).", "Our DFT code, r²SCAN+U+rVV10 single point with band energies (30 atoms, 144 k-points, bands at 51 k-points, spin-polarised): 1.9 min on 16 vCPUs (Intel Xeon).", "Our DFT code, r²SCAN+U+rVV10 single point with density of states (30 atoms, 36 k-points, 288-point k-mesh for the density of states, spin-polarised): 93 s on 16 vCPUs (Intel Xeon).", "Our DFT code, r²SCAN+U+rVV10+SOC single point with density of states (30 atoms, 36 k-points, 288-point k-mesh for the density of states): 3.0 min on 16 vCPUs (Intel Xeon).", "Together these used 3.6 vCPU-hours."]}}